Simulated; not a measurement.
{"formula": "Nb4Cr2Si5", "space_group": "Ibam", "property": "magnetic moments under pressure", "method": {"name": "r²SCAN, from cells of slightly less and more volume with the shape and atoms relaxed, at 0 K", "program": "dft", "known_error": "In our tests of r²SCAN on three strongly magnetic metals, the net moment's fall with pressure was within 12% of the measured one in two of them, but three times too small in YFe₂, and in 29 crystals whose d ln m/d ln V was 1 or more, another meta-GGA found no magnetic order in half, and typically differed by a factor of two in the rest."}, "notes": ["The remaining notes are on the crystal's structure and ground state.", "r²SCAN puts the magnetic metals Cr, Fe and Co too low in energy beside many of their compounds, so one that has been made can seem unstable, most of all where that element is among its competing phases.", "r²SCAN can give a metal moments that are too large, or that the real one lacks, and can choose the wrong order."], "values": {"log_moment_slope_with_log_volume": 3.46, "hydrostatic_bulk_modulus_GPa": 172}, "structure": {"cell": {"a": 7.912, "b": 16.273, "c": 4.953}, "sites": [["Nb", "8j", 0.1152, 0.1423, 0], ["Nb", "8j", 0.2446, 0.4357, 0], ["Cr", "8g", 0, 0.3065, 0.25], ["Si", "4a", 0, 0, 0.25], ["Si", "8j", 0.0808, 0.5678, 0], ["Si", "8j", 0.2075, 0.7817, 0]], "relaxed_in": "r²SCAN", "starting_structure": "a calculated one from the Materials Project"}, "ground_state": {"method": "r²SCAN", "program": "dft", "energy_above_hull_meV_per_atom": 21, "magnetic_order": "antiferromagnetic"}, "notes_on_the_results": {"notes": ["With 2% less and more volume (steps of 0.02 in ln V), and the shape and atoms relaxed, in the same magnetic order, the pressure changes by +3.60 and −3.28 GPa, which is a bulk modulus of 172 GPa. Each 1% of volume changes a by 0.33%, b by 0.29% and c by 0.37%.", "The integral of the spin density's size, which is 0.48 μB per atom, changes by −7.11% when squeezed and by +6.74% when stretched, so d ln m/d ln V is 3.46."]}, "run_times": {"this_property": ["r²SCAN relaxation in a fixed cell, 6 runs (44 atoms, 160 k-points, spin-polarised): from 2.2 min (2 steps) to 4.1 min (4 steps) on 16 vCPUs (AMD EPYC), summing to 20 min."]}}